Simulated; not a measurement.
{"formula": "YRuPdSi2", "space_group": "I-4m2", "property": "orbital make-up of the electronic states", "method": {"name": "r²SCAN, with Löwdin's projections of the states", "program": "our DFT code", "known_error": "In our tests on 61 crystals, our DFT code and VASP agreed within 0.05 eV on a centre and 1 point on a share nine times in ten, but another choice of orbitals often changes a share by 10 to 60% of itself, and typically moves a centre by 0.1 eV, or by 0.3 for an early metal's d and 0.7 for a metal's p."}, "notes": ["Our DFT code projects the states on free atoms' orbitals, made orthogonal by Löwdin's method, and our own script averages over energy, so counts and shares are approximate.", "A shell's centre is the mean energy of the middle 80% of its filled states, over all its element's atoms, and its marks are the means around their 10% and 90% points. Its count includes its share of the bonds, so a formally empty shell has one too.", "Energies are from the Fermi level, and states are counted down to −12 eV, or −17 for Y 4d and Si 3p. A shell may have gaps between its marks, so its centre is a mean and needn't be a level. Weight in a distant band can pull a mark far out, and the centre too.", "Densities of states are of both spins, and are converged to about 5%, except beside narrow peaks and in dips. Those at the Fermi level are averaged over about 0.1 eV, so beside a steep edge they take in its tail.", "The rest of the states lies in shells that aren't named, such as most elements' outer s, or in no orbital, as between the atoms. Most metals' empty p shells aren't projected on, so their neighbours' counts and shares take in part of that weight.", "The d shell of Y is wide enough to take in part of the neighbours' states, so its weight in the filled states and at the Fermi level can be too high."], "values": {"filled_shells": {"Y 4d": {"electrons_per_atom": 2.1, "centre_eV": -2.85, "lower_mark_eV": -7.9, "upper_mark_eV": -0.4}, "Ru 4d": {"electrons_per_atom": 7.5, "centre_eV": -2.73, "lower_mark_eV": -5.5, "upper_mark_eV": -1.0}, "Pd 4d": {"electrons_per_atom": 9.2, "centre_eV": -4.58, "lower_mark_eV": -6.2, "upper_mark_eV": -2.5}, "Si 3p": {"electrons_per_atom": 2.8, "centre_eV": -3.94, "lower_mark_eV": -6.7, "upper_mark_eV": -1.2}}, "states_at_the_fermi_level_per_eV_per_atom": 0.47, "mean_states_per_eV_per_atom_in_ranges_from_the_fermi_level": {"−1.5 to 0 eV": 0.46, "−0.3 to 0 eV": 0.4, "0 to 0.3 eV": 0.43, "0 to 1.5 eV": 0.49}, "shares_at_the_fermi_level_percent": {"Y 4d": 30, "Ru 4d": 30, "Si 3p": 21, "Pd 4d": 8, "the rest": 10}, "states_at_the_fermi_level_per_eV_per_atom_of_its_element": {"Y 4d": 0.71, "Ru 4d": 0.69, "Pd 4d": 0.2, "Si 3p": 0.25}}, "structure": {"cell": {"a": 4.058, "c": 10.036}, "sites": [["Y", "2a", 0, 0, 0], ["Ru", "2c", 0, 0.5, 0.25], ["Pd", "2d", 0, 0.5, 0.75], ["Si", "4e", 0, 0, 0.3789]], "relaxed_in": "r²SCAN", "starting_structure": "a calculated one from the Open Quantum Materials Database"}, "ground_state": {"method": "r²SCAN", "program": "our DFT code", "energy_above_hull_meV_per_atom": 13, "magnetic_order": "none"}, "notes_on_the_results": {"notes": ["Within 1.5 eV of the Fermi level the density of states, per eV and atom and averaged over about 0.1 eV, is highest (0.72) at −1.10 eV. Within 1.5 eV of the Fermi level it is lowest (0.35) at −0.25 eV."]}, "run_times": {"this_property": ["Our DFT code, r²SCAN single point with density of states (5 atoms, 10×10×10 k-mesh, 18×18×18 k-mesh for the density of states): 53 s on 4 vCPUs (Intel Xeon)."]}}